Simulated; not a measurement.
{"film": "amorphous InGaZnO₄ of low density (5.24 g/cm³)", "defect": "one added H", "method": "Plane-wave PAW DFT in VASP 6.6.1, with the potentials In_d, Ga_d_GW, Zn, O and H, at 450 eV, in a periodic amorphous cell of about 72 metal atoms, made self-consistent at the one k-point (¼, ¼, ¼). Each run begins with a rough one in PBEsol, which in a charged cell gives a BRMIX warning, as it starts from neutral atoms. Every run is a single point at a structure that r²SCAN relaxed in our DFT code, in a cell that a learned potential had quenched. A defect's structure is a minimum from a search about one site. It needn't be the lowest there, nor its charge the stable one. The cell has one defect for about 100 O, and a uniform background cancels any charge. Its O are matched to the perfect film's by the least movement, which also names any vacant site, and a distance from the defect is from the nearest of that site and its H. r²SCAN and LAK are meta-GGAs, and HSE06 is a screened hybrid. A quadrupole coupling, as NMR sees it, is C_Q = eQV_zz/h, where V_zz is the largest principal value in size of the electric field gradient at the nucleus, with the atoms at rest and no spin. η is that tensor's asymmetry, from 0 to 1, and near 1 the sign of C_Q means little. Q is 2.85783 for ²H, −25.58 for ¹⁷O, 772 for ¹¹⁵In, 107 for ⁷¹Ga and 122 for ⁶⁷Zn, in mb (Pyykkö, Mol. Phys. 116, 1328, 2018), the last good to 8%. The cores are frozen, so their polarisation is left out. The atoms described are any H, any hydroxyl's O, the nearest metal to any H on metal and, where electrons are trapped, the nearby metal or pair of metals whose spheres gain most s electrons in r²SCAN. Beside an H, those must also match the metals that hold the electrons in our DFT code. If that leaves no O or no metal, the most changed one is added, which is that within 4 Å whose 1s level the defect moves most, up or down. In, Ga and Zn count as bonded to O within 2.65, 2.35 and 2.5 Å, and to H within 2.45, 2.2 and 2.25, and H to O within 1.3.", "film's_making": "The film is modelled by 8 cubic, periodic and stoichiometric cells of 168 atoms, with no surface and no hydrogen of their own. A learned potential cooled each from a melt, at 10 K/ps from 1,900 to 700 K, in a swollen box that it then released, which left it less dense, with wider voids. r²SCAN relaxed the cells to zero pressure, though a cube keeps a shear stress of about 1 GPa, and aged them: it put a vacancy (neutral, and +2) or a proton at each O, or a hydride beside each metal atom, relaxed, undid that and relaxed again, and kept any form that was over 0.04 eV lower with no O–O or metal–metal bond. A wider search can still find lower ones. A sputtered or ALD film isn't made so, and its structure may differ.", "known_errors": "Against PySCF's r²SCAN with all electrons in 11 small molecules, the gradients at In, Ga and Zn were on average 10 to 12% too small with the usual potentials, and 2 to 4% with semicore ones, which free the next s and p shells. With either they were about 4% too small at O, and 3% too large at H. In four cells of amorphous InGaZnO₄, semicore potentials raised In's by 10%, Ga's by 9% and Zn's by 4%. No value here is corrected for that. In five defects' cells with the usual potentials, a cutoff of 600 eV or four k-points moved an element's in r²SCAN by under 1% on average. No larger cell was tried, and no second code has repeated a film.", "lab_check": "Against seven measured couplings of Zn, Ga and O in crystalline oxides and hydroxides, r²SCAN's median miss was 20%, which misses our bar of 15%, LAK's 20% and HSE06's 18%. r²SCAN's were 20 to 26% too small at three Ga, 43% at the one Zn, and up to 17% too large at three O. With semicore potentials, which we tried afterwards, its median miss was 18%. We found none at In or H, or in a film.", "series": "Quadrupole couplings: added H atoms in amorphous InGaZnO₄ of low density (5.24 g/cm³)", "cell": {"name": "cell 6, site 94", "atoms_with_no_defect": "In24 Ga24 Zn24 O96", "side_Å": 13.49, "film's_density_g/cm³": 5.24}, "charge": "−1", "hydrogen_is": "H on metal", "atoms_within_4_Å_of_the_defect_or_described_below,_by_their_numbers_in_this_cell,_xyz_in_Å": "H 168: 0.00 0.00 0.00; Ga 35: 0.10 -0.13 1.57; O 78: 0.89 -0.76 -1.98; O 136: 0.62 1.80 1.77; O 94: 0.28 -2.12 1.56; O 158: -1.84 -0.20 1.93; In 12: -1.32 -1.39 -1.88; Ga 30: 2.48 -0.77 -0.84; O 103: 2.64 -0.02 0.81; Ga 31: 2.14 1.83 0.77; Zn 70: -2.87 0.55 0.39; O 90: -1.92 2.31 0.25; O 82: -2.59 -1.59 -0.16; O 84: -2.07 0.46 -2.21; O 137: 2.01 2.29 -0.98; In 6: -1.80 -2.37 1.66; Ga 29: -0.96 2.77 1.76; In 15: 1.48 1.27 -2.80; In 10: -1.77 2.47 -1.82; O 88: 0.37 -0.17 3.52; O 102: 2.66 -2.60 -0.71; O 146: -0.53 -3.27 -1.83; O 166: -0.03 2.75 -2.87", "about_this_form": ["This form came from a search for H on metal, which usually isn't the lowest at this charge: in r²SCAN a hydroxyl beside a metal–metal bond is often lower."], "nuclei": [{"nucleus": "²H of atom 168", "is": "an H on metal", "neighbours_(and_how_many_O_each_metal_has)": "Ga at 1.58 Å (4 O); nearest O at 2.30 and 2.60 Å", "C_Q_MHz": {"r²SCAN": 0.067, "LAK": 0.069, "HSE06": 0.067}, "η": {"r²SCAN": 0.1, "LAK": 0.1, "HSE06": 0.1}}, {"nucleus": "¹⁷O of atom 136", "is": "the most changed O within 4 Å", "neighbours_(and_how_many_O_each_metal_has)": "Ga at 1.82 Å (4 O), Ga at 1.85 Å (4 O), Ga at 2.01 Å (4 O)", "from_the_defect_Å": 2.6, "in_the_perfect_film": "Ga at 1.82 Å (4 O), Ga at 1.87 Å (4 O), Ga at 1.90 Å (5 O)", "moved_from_there_Å": 0.24, "in_the_perfect_film_in_r²SCAN": {"C_Q_MHz": 5.43, "η": 0.13}, "C_Q_MHz": {"r²SCAN": 5.12, "LAK": 4.79, "HSE06": 5.26}, "η": {"r²SCAN": 0.72, "LAK": 0.7, "HSE06": 0.73}}, {"nucleus": "⁷¹Ga of atom 35", "is": "the nearest metal to an H on metal", "neighbours": "O at 1.96, 1.97, 2.00 and 2.01 Å; H at 1.58 Å; nearest metal Zn at 2.93 Å", "from_the_defect_Å": 1.58, "in_the_perfect_film": "O at 1.87, 1.88, 1.90, 1.97 and 2.22 Å; nearest metal Ga at 2.90 Å", "moved_from_there_Å": 0.33, "in_the_perfect_film_in_r²SCAN": {"C_Q_MHz": -21.2, "η": 0.3}, "C_Q_MHz": {"r²SCAN": -29.6, "LAK": -29.9, "HSE06": -30.4}, "η": {"r²SCAN": 0.74, "LAK": 0.74, "HSE06": 0.73}}], "other_atoms_within_4_Å": {"columns": "the atom (and its neighbours), its distance from the defect in Å, C_Q in MHz in the perfect film in r²SCAN, the same here in r²SCAN, LAK and HSE06, and η here in r²SCAN", "rows": ["O 78 (In3Ga) 2.30 3.75 4.24 4.10 4.42 0.46", "O 94 (In3Ga, was In2Ga) 2.65 4.22 2.72 2.57 2.83 0.88", "O 158 (InGaZn2) 2.67 -1.58 -1.43 -1.51 -1.42 0.75", "In 12 (5 O) 2.68 -387 -381 -379 -402 0.46", "Ga 30 (4 O) 2.73 15.5 21.3 21.3 22.1 0.47", "O 103 (Ga2Zn, was Ga3Zn) 2.76 -2.51 -3.48 -3.28 -3.61 0.98", "Ga 31 (4 O) 2.92 26.9 20.3 20.5 21.0 0.40", "Zn 70 (4 O) 2.94 33.4 32.6 33.2 32.9 0.42", "O 90 (InGaZn) 3.01 4.91 5.02 4.55 5.20 0.67", "O 82 (In2Zn2) 3.04 3.32 3.81 3.60 3.98 0.69", "O 84 (In2Zn) 3.06 4.28 4.31 3.93 4.58 0.62", "O 137 (InGaZn) 3.20 5.41 5.58 5.18 5.78 0.46", "In 6 (5 O) 3.41 -231 243 239 259 0.80", "Ga 29 (4 O) 3.42 -12.1 -7.4 -7.4 -7.9 0.17", "In 15 (6 O) 3.42 220 248 246 260 0.96", "In 10 (5 O) 3.54 -92 -87 -86 -93 0.92", "O 88 (InGa2Zn) 3.54 2.71 -2.71 -2.54 -2.82 0.27", "O 102 (In2Ga) 3.78 3.31 3.28 3.04 3.42 0.32", "O 146 (In3) 3.78 5.70 5.36 4.82 5.70 0.55", "O 166 (In3) 3.98 4.99 5.11 4.59 5.40 0.20"]}, "run_times": ["r²SCAN ground state, with core levels and field gradients, in VASP, 2 runs (168 to 169 atoms): 430 to 827 s each on 16 vCPUs (AMD EPYC, Intel Xeon).", "LAK ground state, with core levels and field gradients, in VASP (169 atoms): 931 s on 16 vCPUs (Intel Xeon).", "HSE06 ground state, with core levels and field gradients, in VASP (169 atoms): 4,138 s on 16 vCPUs (AMD EPYC)."]}